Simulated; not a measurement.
{"formula": "MgSeO4", "space_group": "Cmcm", "property": "Seebeck coefficient against doping and temperature", "of": {"carriers": "electrons"}, "method": {"name": "Boltzmann equation at a constant relaxation time, on r²SCAN's bands with spin–orbit coupling", "program": "The DFT code and BoltzTraP2 26.3.1"}, "notes": ["BoltzTraP2 interpolated the bands from 173 k-points that symmetry leaves distinct, and misses further points near the edges by about 1 meV.", "Each mass is that of one parabolic band with as many electrons and the same conductivity or Seebeck coefficient.", "The values without an axis are for grains of all orientations side by side.", "While one sign of carrier conducts, the coefficient depends on how the relaxation time changes with energy, and not on its length. The second set of values has scattering in proportion to the density of states, which in doped crystals missed measurements by more, nearly always falling short, and sometimes had the wrong sign.", "The highest power factor is sought among the dopings of 10¹⁷ to 10²¹ per cm³ that give the coefficient the carriers' own sign, and leave the Fermi level within 0.5 eV of the gap.", "Doping only moves the Fermi level in the static crystal's bands, which is crude at 10²¹ per cm³. Phonon drag and polarons are left out, and whether the crystal can be so doped or so heated isn't calculated.", "The remaining notes are on the crystal's structure and ground state.", "The gap in r²SCAN is typically 20 to 30% too narrow, by our tests."], "caution": "Some of these results are doubtful; see the notes after them.", "structure": {"cell": {"a": 5.441, "b": 8.197, "c": 6.504}, "sites": [["Mg", "4a", 0, 0, 0], ["Se", "4c", 0, 0.3517, 0.25], ["O", "8f", 0, 0.2444, 0.0406], ["O", "8g", 0.2472, 0.4717, 0.25]], "relaxed_in": "r²SCAN", "starting_structure": "a calculated one from the Materials Project"}, "values": {"net_doping_per_cm3": [1e+18, 1e+19, 1e+20, 1e+21], "seebeck_coefficient_microvolt_per_K": {"300 K": [-410, -219, -73, null], "600 K": [-502, -306, -131, null], "900 K": [-556, -360, -175, null]}, "seebeck_coefficient_with_scattering_by_density_of_states_microvolt_per_K": {"300 K": [-360, -174, -45, null], "600 K": [-450, -256, -89, null], "900 K": [-502, -306, -125, null]}, "seebeck_coefficient_by_axis_microvolt_per_K": {"a": {"300 K": [-411, -220, -73, null], "600 K": [-503, -308, -132, null], "900 K": [-559, -362, -178, null]}, "b": {"300 K": [-410, -219, -72, null], "600 K": [-501, -305, -130, null], "900 K": [-555, -358, -173, null]}, "c": {"300 K": [-410, -219, -72, null], "600 K": [-501, -305, -130, null], "900 K": [-555, -358, -173, null]}}, "conductivity_over_relaxation_time_1e18_per_ohm_m_s": {"300 K": [0.053, 0.53, 5.0, null], "600 K": [0.051, 0.51, 4.8, null], "900 K": [0.049, 0.48, 4.6, null]}, "conductivity_over_relaxation_time_by_axis_1e18_per_ohm_m_s": {"a": {"300 K": [0.07, 0.69, 6.6, null], "600 K": [0.067, 0.67, 6.4, null], "900 K": [0.064, 0.64, 6.2, null]}, "b": {"300 K": [0.047, 0.47, 4.4, null], "600 K": [0.045, 0.44, 4.2, null], "900 K": [0.042, 0.42, 4.0, null]}, "c": {"300 K": [0.043, 0.43, 4.0, null], "600 K": [0.041, 0.41, 3.9, null], "900 K": [0.039, 0.39, 3.7, null]}}, "fermi_level_above_the_conduction_band_bottom_eV": {"300 K": [-0.06, 0.01, 0.14, null], "600 K": [-0.17, -0.05, 0.12, null], "900 K": [-0.31, -0.13, 0.09, null]}, "conductivity_mass_in_electron_masses": {"300 K": [0.53, 0.53, 0.57, null], "600 K": [0.55, 0.56, 0.58, null], "900 K": [0.58, 0.58, 0.61, null]}, "seebeck_mass_in_electron_masses": {"300 K": [0.52, 0.53, 0.54, null], "600 K": [0.53, 0.53, 0.54, null], "900 K": [0.54, 0.54, 0.55, null]}, "highest_power_factor_over_relaxation_time_1e10_W_per_m_K2_s": {"300 K": 3.0, "600 K": 8.3, "900 K": 15}, "doping_at_that_power_factor_per_cm3": {"300 K": 3e+19, "600 K": 9e+19, "900 K": 2e+20}, "seebeck_coefficient_at_that_power_factor_microvolt_per_K": {"300 K": -131, "600 K": -136, "900 K": -138}, "gap_of_these_bands_eV": 4.03}, "ground_state": {"method": "r²SCAN", "program": "dft", "energy_above_hull_meV_per_atom": 0, "magnetic_order": "none"}, "notes_on_the_results": {"notes": ["The bands have a gap of 4.03 eV, against a gap of 4.03 eV without spin–orbit coupling.", "Within 0.3 eV of their bottom, the conduction bands have minima at Γ (one valley).", "A null Seebeck coefficient at one doping is where the Fermi level would lie over 0.5 eV beyond the gap, which wasn't calculated."], "on_the_method": {"known_error": "In our only tests with gaps over 1 eV in r²SCAN, on three oxides and TiCoSb, whose gaps reach 2.2 eV, it fell short of all 14 measured coefficients, typically by a third."}}, "run_times": {"this_property": ["r²SCAN+SOC single point with band energies, 3 runs (12 atoms, 60 k-points): from 8 s (bands at 27 k-points) to 16 s (bands at 123 k-points) on 16 vCPUs (AMD EPYC), summing to 36 s.", "BoltzTraP2, band interpolation and Boltzmann transport (12 atoms, 9 bands, 173 irreducible k-points): 7 s on 4 vCPUs (AMD EPYC).", "BoltzTraP2, band interpolation and search for valleys (12 atoms, 9 bands, 173 irreducible k-points): 4 s on 4 vCPUs (AMD EPYC).", "Together these used 10 vCPU-minutes."]}}